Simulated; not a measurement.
{"formula": "NiPd6Sb", "space_group": "C2/m", "property": "electric field gradients and quadrupole couplings", "method": {"name": "r²SCAN", "program": "our DFT code", "known_error": "In our tests on 74 crystals, none a known magnet or with a U, 83 quadrupole couplings lay typically 10% from the measured ones, but small ones can be far off, and in four salts with nearly degenerate d orbitals Fe's Mössbauer splittings were mostly 1.6 to 3 times too large."}, "notes": ["The gradients are for atoms at rest. Vzz is the tensor's principal value of largest size. A coupling is the size of eQVzz/h, for the isotope's tabulated quadrupole moment Q (Stone, IAEA, INDC(NDS)-0833, 2021). A site's number counts its element's sites in the structure's order.", "Spin–orbit coupling is left out, which can move the gradients at and beside Sb. In our tests it moved some heavy elements' by next to nothing, and Bi's in Bi₂Se₃ by over half.", "The gradient at Ni is less sure than the known error says. In our repeats of gradients over 0.3 × 10²¹ V/m² that passed our other checks, our DFT code's and VASP's sizes differed by over a quarter at 17 of 48 sites of Ni and 12 of 44 of Ir, against 4% of all others.", "The gradients are those of the magnetic state, whose order, uneven filling of the orbitals or slight distortion can give a site a gradient or an asymmetry that the structure's symmetry forbids. Where it makes a site's atoms differ, the largest is given. An NQR line leaves out the hyperfine field of that order, which would split it.", "The remaining notes are on the crystal's structure and ground state.", "r²SCAN can give a metal moments that are too large, or that the real one lacks, and can choose the wrong order."], "caution": "Some of these results are doubtful; see the notes after them.", "structure": {"cell": {"a": 8.549, "b": 4.077, "c": 7.852, "beta": 117.49}, "sites": [["Ni", "2a", 0, 0, 0], ["Pd", "4i", 0.236, 0, 0.8753], ["Pd", "4i", 0.2545, 0, 0.372], ["Pd", "4i", 0.4947, 0, 0.7704], ["Sb", "2c", 0, 0, 0.5]], "relaxed_in": "r²SCAN", "starting_structure": "a calculated one from the Alexandria database"}, "values": {"sites": {"Ni": {"Vzz_1e21_V_per_m2": -7.75, "asymmetry": 0.07, "isotope": "61Ni", "quadrupole_coupling_size_MHz": 30.4, "highest_NQR_line_MHz": 15.2}, "Pd1": {"Vzz_1e21_V_per_m2": 3.9, "asymmetry": 0.51, "isotope": "105Pd", "quadrupole_coupling_size_MHz": 62.2, "highest_NQR_line_MHz": 17.8}, "Pd2": {"Vzz_1e21_V_per_m2": 5.08, "asymmetry": 0.67, "isotope": "105Pd", "quadrupole_coupling_size_MHz": 81.1, "highest_NQR_line_MHz": 22.6}, "Pd3": {"Vzz_1e21_V_per_m2": -4.29, "asymmetry": 0.08, "isotope": "105Pd", "quadrupole_coupling_size_MHz": 68.5, "highest_NQR_line_MHz": 20.5}, "Sb": {"Vzz_1e21_V_per_m2": -7.43, "asymmetry": 0.05, "Vzz_axis": "at 27° to its shortest bond (to Pd)", "isotope": "121Sb", "quadrupole_coupling_size_MHz": 97.5, "highest_NQR_line_MHz": 29.3}}}, "ground_state": {"method": "r²SCAN", "program": "our DFT code", "energy_above_hull_meV_per_atom": 38, "magnetic_order": "ferromagnetic", "kind_of_order_is_decided_in_this_method": false}, "notes_on_the_results": {"notes": ["By Löwdin's projections, Sb's p orbital along the axis of Vzz holds 1.10 electrons, and the two across it 1.06 each on average. These counts move charge from anions to cations, so they compare only between sites with like neighbours, and to about 0.03 electron. In our tests an imbalance of under 0.2 electron followed the gradient poorly.", "The gradient at Pd1, Pd2 and Pd3 is what is left of large parts that cancel. In our repeats of gradients over 0.3 × 10²¹ V/m² that passed our other checks, our DFT code's and VASP's sizes differed by over a quarter at 3 of 36 sites of Pd and 12 of 55 of Pt.", "At Ni, Pd1, Pd2 and Pd3, a coarser mesh of k-points may change the gradient by up to a quarter, or by 0.04 × 10²¹ V/m² where it is small.", "The remaining notes are on the crystal's structure and ground state.", "The magnetic order is undecided, since the lowest states are too close to rank with confidence."]}, "run_times": {"this_property": ["Our DFT code, r²SCAN single point with electric field gradients, 2 runs (8 atoms, spin-polarised): 2.5 min (1,728 k-points) and 4.5 min (3,600 k-points) on 16 vCPUs (AMD EPYC).", "Our DFT code, r²SCAN single point (8 atoms, 768 k-points, spin-polarised): 98 s on 16 vCPUs (AMD EPYC).", "Together these used 2.3 vCPU-hours."]}}